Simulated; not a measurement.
{"formula": "Rb2ReF6", "space_group": "P-3m1", "property": "a calculation that gave no result", "of": {"calculation": "magnetocrystalline anisotropy", "settings": {"functional": "r2SCAN", "self-consistent": false}}, "method": {"name": "magnetocrystalline anisotropy, for the crystal as relaxed in r²SCAN", "program": "dft"}, "notes": ["The remaining notes are on the crystal's structure and ground state.", "With spin–orbit coupling a gap in r²SCAN is usually too narrow, so it needn't be nearer the real one than the gap without.", "The magnetic orders were compared without spin–orbit coupling, which is strong on Re, and can change which is lowest.", "r²SCAN can choose the wrong magnetic order, or give one to a crystal that really has none."], "caution": "The crystal's structure or ground state is in some doubt; see the notes after the results.", "structure": {"cell": {"a": 6.024, "c": 4.723}, "sites": [["Rb", "2d", "1/3", "2/3", 0.2935], ["Re", "1a", 0, 0, 0], ["F", "6i", 0.1586, 0.8414, 0.7762]], "relaxed_in": "r²SCAN", "starting_structure": "a calculated one from the Materials Project"}, "ground_state": {"method": "r²SCAN", "program": "dft", "energy_above_hull_meV_per_atom": 0, "magnetic_order": "antiferromagnetic"}, "notes_on_the_results": {"notes": ["The anisotropy is not settled, since second variation couldn't be solved, and self-consistent runs alone aren't made for an order of so low a symmetry. The finest k-mesh has 36 points, with a smearing of 0.05 eV.", "The remaining notes are on the crystal's structure and ground state.", "Without a U, the gap in r²SCAN of a compound with moments on an open d shell can be several times too narrow."]}, "run_times": {"this_calculation": ["r²SCAN single point with force-theorem magnetic anisotropy, stopped by an error (18 atoms, 36 k-points, spin-polarised): 27 s on 16 vCPUs (Intel Xeon).", "r²SCAN single point (18 atoms, 36 k-points, spin-polarised): 82 s on 4 vCPUs (Intel Xeon).", "pymatgen, Ewald sums of magnetic dipoles: 1 s on 4 vCPUs (AMD EPYC).", "Together these used 13 vCPU-minutes."]}}